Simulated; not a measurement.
{"formula": "Ca3CuGa3", "space_group": "C2/m", "property": "electric field gradients and quadrupole couplings", "method": {"name": "r²SCAN", "program": "dft", "known_error": "In our tests on 74 crystals, 83 quadrupole couplings of various elements lay typically 10% from the measured ones, and within 25% four times in five, though small ones can be far off."}, "notes": ["The gradients are for atoms at rest. Vzz is the tensor's principal value of largest size. A coupling is the size of eQVzz/h, for the isotope's tabulated quadrupole moment Q (Stone, IAEA, INDC(NDS)-0833, 2021). A site's number counts its element's sites in the structure's order."], "caution": "Some of these results are doubtful; see the notes after them.", "structure": {"cell": {"a": 10.844, "b": 4.42, "c": 14.583, "beta": 110.92}, "sites": [["Ca", "4i", 0.0292, 0, 0.385], ["Ca", "4i", 0.1057, 0, 0.923], ["Ca", "4i", 0.2503, 0, 0.2305], ["Cu", "4i", 0.2556, 0, 0.5998], ["Ga", "4i", 0.3482, 0, 0.4569], ["Ga", "4i", 0.3974, 0, 0.9211], ["Ga", "4i", 0.4484, 0, 0.7607]], "relaxed_in": "r²SCAN", "starting_structure": "a calculated one from the Alexandria database"}, "values": {"sites": {"Ca1": {"Vzz_1e21_V_per_m2": 0.75, "asymmetry": 0.73, "isotope": "43Ca", "quadrupole_coupling_size_MHz": 0.743, "highest_NQR_line_MHz": 0.15}, "Ca2": {"Vzz_1e21_V_per_m2": -0.55, "asymmetry": 0.77, "isotope": "43Ca", "quadrupole_coupling_size_MHz": 0.539, "highest_NQR_line_MHz": 0.108}, "Ca3": {"Vzz_1e21_V_per_m2": -0.61, "asymmetry": 0.94, "isotope": "43Ca", "quadrupole_coupling_size_MHz": 0.601, "highest_NQR_line_MHz": 0.117}, "Cu": {"Vzz_1e21_V_per_m2": 2.32, "asymmetry": 0.07, "Vzz_axis": "towards a neighbouring Ga", "isotope": "63Cu", "quadrupole_coupling_size_MHz": 12.4, "highest_NQR_line_MHz": 6.18}, "Ga1": {"Vzz_1e21_V_per_m2": -7.33, "asymmetry": 0.24, "isotope": "69Ga", "quadrupole_coupling_size_MHz": 30.3, "highest_NQR_line_MHz": 15.3}, "Ga2": {"Vzz_1e21_V_per_m2": -1.27, "asymmetry": 0.13, "isotope": "69Ga", "quadrupole_coupling_size_MHz": 5.25, "highest_NQR_line_MHz": 2.63}, "Ga3": {"Vzz_1e21_V_per_m2": -2.8, "asymmetry": 0.73, "isotope": "69Ga", "quadrupole_coupling_size_MHz": 11.6, "highest_NQR_line_MHz": 6.29}}}, "ground_state": {"method": "r²SCAN", "program": "dft", "energy_above_hull_meV_per_atom": 20, "magnetic_order": "none"}, "notes_on_the_results": {"notes": ["By Löwdin's projections, Cu's d orbitals hold 9.70 electrons, and dxy + dx²−y² − (dxz + dyz)/2 − dz² is −0.02, with z along the axis of Vzz. These counts move charge from anions to cations, so they compare only between sites with like neighbours, and to about 0.03 electron. A positive imbalance makes Vzz more positive, but uneven p orbitals, which aren't counted, often outweigh it.", "At Ca1, Ca2, Ca3, Ga1, Ga2 and Ga3, a coarser mesh of k-points may change the gradient by up to a quarter, or by 0.04 × 10²¹ V/m² where it is small.", "Where the asymmetry is near 1, Vzz's sign and axis say little."]}, "run_times": {"this_property": ["r²SCAN single point with electric field gradients, 2 runs (14 atoms): 16 s (288 k-points) and 39 s (720 k-points) on 16 vCPUs (AMD EPYC).", "r²SCAN single point (14 atoms, 288 k-points): 25 s on 16 vCPUs (AMD EPYC).", "Together these used 21 vCPU-minutes."]}}